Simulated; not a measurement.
{"formula": "LaCuTeSe", "space_group": "P2_1/c", "property": "surface energy and band edges", "of": {"face": "(1 1 -1)", "termination": "Te, with Cu at 0.41 Å beneath it as cut"}, "method": {"name": "r²SCAN+rVV10 on a slab, with HSE06 for the band edges that are marked so", "program": "dft", "known_error": "In our tests on ten faces, ionisation energies were on average 0.4 eV off in HSE06 and 0.8 in r²SCAN, and up to 1.1 and 1.7 too low (MgO), and seven faces' affinities 0.3 and 0.4 eV off on average, and up to 0.9 and 1.2; the surface energy is untested."}, "notes": ["The slab is bare and stoichiometric. A learned potential (PET-OMat) chose its cut and starting positions, from which r²SCAN+rVV10 relaxed it, with its middle held. A reconstruction may have been missed.", "The remaining notes are on the crystal's structure and ground state.", "r²SCAN+rVV10 puts Cu's and Ag's filled d levels too high, so such a compound's gap is typically 0.6 to 1.1 eV too narrow, and can close.", "With spin–orbit coupling a gap in r²SCAN+rVV10 is usually too narrow, so it needn't be nearer the real one than the gap without."], "caution": "Some of these results are doubtful; see the notes after them.", "structure": {"cell": {"a": 6.645, "b": 7.897, "c": 7.573, "beta": 94.96}, "sites": [["La", "4e", 0.1582, 0.0353, 0.2842], ["Cu", "4e", 0.4453, 0.655, 0.4549], ["Te", "4e", 0.3801, 0.1059, 0.7234], ["Se", "4e", 0.0967, 0.7254, 0.5002]], "relaxed_in": "r²SCAN+rVV10", "starting_structure": "a calculated one from the Open Quantum Materials Database", "slab": {"atoms": 80, "thickness_A": 21.7, "surface_cell": {"a": 9.63, "b": 10.32, "gamma": 113.6}}}, "values": {"surface_energy_J_per_m2": 0.6, "ionisation_energy_eV": 4.81, "electron_affinity_eV": 4.14, "ionisation_energy_hse06_eV": 5.09, "electron_affinity_hse06_eV": 4.07, "gap_at_face_eV": 0.67, "tensile_surface_stress_averaged_over_directions_N_per_m": 0.3, "outer_atoms_move_out_from_slab_middle_A": {"Te": 0.08}}, "ground_state": {"method": "r²SCAN+rVV10", "program": "dft", "energy_above_hull_meV_per_atom": 0, "magnetic_order": "none"}, "notes_on_the_results": {"notes": ["Those differ slightly, which adds to the error of any difference between the runs, and can by itself fail a check.", "Relaxing forms new Cu–Se bonds of 2.40 Å in place of severed ones.", "It moves Cu atoms by up to 2.1 Å, so the values are of a face that has rearranged, and may no longer end as it was cut.", "The cut breaks 6.6 La–Te (3.25 to 3.74 Å), 4.4 Cu–Te (2.64 to 2.72 Å), 4.4 La–Se (2.99 to 3.10 Å) and 2.2 Cu–Se (2.44 Å) bonds per nm², besides 2.2 Cu–Cu (2.63 Å) and 2.2 La–Cu (3.46 Å) contacts, for the two new faces together.", "The values leave out spin–orbit coupling, which takes the crystal's gap from 0.67 to 0.51 eV, and can move both band edges."]}, "run_times": {"this_property": ["The learned potential PET-OMat, first guess at the structure, which DFT may not use (16 atoms): 8 s on 4 vCPUs (AMD EPYC).", "The learned potential PET-OMat, screening and relaxations of candidate slabs, 3 runs (at most 128 atoms): from 68 s (1 face) to 6.0 min (13 faces) on 16 vCPUs, summing to 8.9 min.", "r²SCAN+rVV10 relaxation in a fixed cell, 8 runs (cell with vacuum): from 59 s (32 atoms, 12 k-points, 5 steps) to 4.3 min (96 atoms, 6 k-points, 8 steps) on 16 vCPUs (Intel Xeon), summing to 20 min.", "r²SCAN+rVV10 single point, 14 runs: from 13 s (16 atoms, 105 k-points) to 3.4 min (96 atoms, 9 k-points, cell with vacuum) on 16 vCPUs, summing to 17 min.", "r²SCAN+rVV10 single point (16 atoms, 72 k-points): 43 s on 4 vCPUs (Intel Xeon 6975P-C).", "r²SCAN+rVV10 single point with band energies, 4 runs (cell with vacuum): from 1.9 min (48 atoms, 15 k-points, bands at 17 k-points) to 6.7 min (96 atoms, 9 k-points, bands at 14 k-points) on 16 vCPUs (Intel Xeon), summing to 20 min.", "r²SCAN+rVV10 single point with band energies, 2 runs (16 atoms, bands at 1 k-point): 29 s (40 k-points) and 32 s (54 k-points) on 4 vCPUs (Intel Xeon).", "HSE06 single point (16 atoms, 40 k-points): 30 s on 32 vCPUs (Intel Xeon).", "HSE06 single point, 4 runs (cell with vacuum): from 2.0 min (32 atoms, 6 k-points) to 9.8 min (64 atoms, 4 k-points) on 16 vCPUs (Intel Xeon), summing to 24 min.", "HSE06 single point (16 atoms, 40 k-points): 4.5 min on 32 vCPUs (AMD EPYC).", "Together these used 27 vCPU-hours.", "These runs were for 4 cuts of its faces together."]}}